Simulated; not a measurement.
{"formula": "GaAs", "crystal": "GaAs", "space_group": "F-43m", "property": "how much a point defect lowers the lattice thermal conductivity", "of": {"defect": "Mn between the atoms", "charge": 2, "unpaired_electrons": 5, "masses_amu": {"Mn": 54.9}, "1e20_per_cm3_as_percent_of_the_atoms": 0.23}, "series": ["Defects between the atoms in GaAs, at a charge of +2, as scatterers of heat", "Mn between the atoms in GaAs, at each charge, as a scatterer of heat", "Mn between the atoms in different crystals, at a charge of +2, as a scatterer of heat"], "method": {"programs": "VASP 6.6.1 for the forces, phono3py 4.13 for three-phonon scattering and the Boltzmann equation, FourPhonon 1.3 for four-phonon scattering, and our own scripts for the sum over the three lowest branches, isotope scattering (by Tamura's formula), relaxations, force constants and T-matrix", "steps": ["The defect's spin and starting structure were taken from a separate search of ours in VASP, among several structures.", "It was relaxed in r²SCAN in supercells of 64 and 216 sites, and from r²SCAN's structure in HSE06 and in PBEsol in 64, each at that method's own lattice constants, in a uniform background charge, with its spin held. Since one k-point can distort a defect in the small supercell, r²SCAN relaxed it there with 4 symmetric ones, and the force that one alone then leaves was taken out of the other two methods' relaxations. Its distances and stretching constants are given for the large supercell in r²SCAN, and for the small one in the other two. ", "In each of those, force constants were calculated for the guest and its first neighbours, and for any far-moved or spin-bearing atoms and their neighbours, by moves of ±0.02 Å, with symmetry used for equivalent atoms. HSE06 and PBEsol take the change from the small supercell to the large one from r²SCAN. Further out, to about 11 Å, the change in the force constants comes from the defect's strain and the pure crystal's third-order constants.", "Each phonon's rate of scattering is the T-matrix's, which holds to all orders for one defect in an endless crystal (after Mingo and others, 2010). It's averaged over the defect's orientations, multiplied by the concentration, and added to the phonon's other rates. A rate that is given for a frequency is a weighted mean over the phonons within about 12% of it, each scaled to it as the fourth power (or within about 20% and as the square, for the pure crystal's). So near a sharp resonance it can be far from the rate at that very frequency. Mass and bonds interfere, so their separate parts don't add up to the whole. A resonance here is a frequency at which one scattering channel's phase shift rises through an odd multiple of π/2, where that channel scatters as strongly as it can. It may be sharp or very broad, and is counted only if the shift goes on by at least 0.1π before it falls back. The shifts are found with the crystal's spectrum smoothed over about 0.2% of its highest frequency, so a resonance that needs a sharper feature of that spectrum, such as a flat band's edge, isn't counted. In 200 tests on coarser grids of frequencies and wavevectors, 96% gave the same result within 3%. In the others the lowest resonance moved by up to 60%, or was found on only one grid.", "The pure crystal was relaxed in each method, at 0 K and with no thermal expansion. HSE06's was relaxed in r²SCAN with the hybrid's change in the forces and stress added, as found in a supercell of 64 atoms.", "Its harmonic force constants come from moving each atom by ±0.02 Å, in r²SCAN in a supercell of 216 atoms. HSE06's and PBEsol's are those, plus the method's own difference from r²SCAN in 64 atoms. Each supercell has one k-point, away from Γ, and a cutoff of 420 eV. The host's Ga has its d shell in the PAW core. The dipoles' long-range part has VASP's Born charges in PBEsol, and the electronic permittivity in r²SCAN from our DFT code. It's multiplied by 1.01 in HSE06 and 0.88 in PBEsol, as fitted to their distant force constants.", "Its third- and fourth-order constants were fitted to the forces in small, randomly shaken supercells, in r²SCAN and in PBEsol. HSE06 has no fit of its own. It takes r²SCAN's, with the third order multiplied by 1.03, the ratio of the two methods' cubic forces in one shaken supercell.", "The conductivity is the lattice's alone, with three-phonon, four-phonon and natural isotope scattering, and is a mean over directions unless one is named. Relaxation times were summed over a mesh of 29,791 wavevectors, except in the three lowest branches, which our own script summed over 6,000 distinct ones that crowd towards Γ. There the three- and four-phonon rates are interpolated, with the three-phonon ones near Γ calculated on meshes two and four times as fine. For longer waves than were calculated, both are taken to fall as the square of the frequency. What the full solution of the Boltzmann equation adds to the relaxation times' result was taken from a mesh of 9,261 wavevectors, and the tunnelling between branches was added."], "known_error": "This method missed our pass mark against measurements at 300 K. For 11 impurities that give few free carriers, r²SCAN's added thermal resistivity is typically off by a factor of 1.6, either way, where the mark was 1.5. The worst three are off by 2.5 to 3, and the conductivity itself typically by 22%. Of 21 pairs of their samples that differ clearly, 15 are in the right order. A twelfth impurity gave no result. No interstitial is in that check. It's much worse for dopants that give free carriers. For five in Si, 3C-SiC and GaN, the measured added resistivity is typically four times r²SCAN's, and can be far more, probably because the carriers' own scattering is left out. So these values aren't those of a crystal with that many free carriers. The change in the force constants is cut off beyond the nearest atoms, in every method alike. Against r²SCAN's own forces for a frozen sound wave, on ten dopants, that put the bonds' part of the scattering off by about 10% in the middle of the acoustic band, and by a typical factor of 1.5 (2.7 at worst) at the lowest frequencies tested, either way. Against published calculations of 12 defects, r²SCAN's added resistivity is within 40% for nine. For three shallow dopants it's about two to four times smaller than theirs, which we haven't explained."}, "results": {"r²SCAN": {"mean_conductivity_at_300_K_without_free_carriers_W_per_m_K": {"pure": 43.2, "1e17 per cm³": 43.1, "1e18 per cm³": 42.9, "1e19 per cm³": 41.1, "1e20 per cm³": 31.0, "1e21 per cm³": 15.0}, "defects_per_cm3_that_lower_it_by": {"a tenth": 2.3e+19, "half": 3.5e+20}, "with_1e20_defects_per_cm3": {"fall_at_300_K_percent": 28, "added_thermal_resistivity_at_300_K_m_K_per_kW": 9.1, "conductivity_at_300_K_with_part_of_the_scattering_W_per_m_K": {"the change of the bonds alone, as if the guest had no mass": 33.2}, "other_conductivities_W_per_m_K": {"at 200 K": {"pure": 70.5, "with_defects": 44.8}, "at 400 K": {"pure": 30.7, "with_defects": 23.8}, "at 600 K": {"pure": 19.0, "with_defects": 16.0}, "with boundaries that limit free paths to 20 nm, at 300 K": {"pure": 7.19, "with_defects": 5.76}, "with boundaries that limit free paths to 100 nm, at 300 K": {"pure": 16.6, "with_defects": 11.8}, "with boundaries that limit free paths to 1000 nm, at 300 K": {"pure": 31.2, "with_defects": 21.2}}, "below_which_half_of_the_heat_is_carried_by_relaxation_times_at_300_K": {"frequency_THz": {"pure": 1.8}, "free_path_nm": {"pure": 190}}, "mean_scattering_rates_of_phonons_at_300_K_per_ns": {"0.5 THz": {"by_the_defects": 0.011, "by_their_bonds_alone": 0.0039, "in_the_pure_crystal": 2.2}, "1 THz": {"by_the_defects": 0.27, "by_their_bonds_alone": 0.083, "in_the_pure_crystal": 4.8}, "1.5 THz": {"by_the_defects": 3.0, "by_their_bonds_alone": 0.95, "in_the_pure_crystal": 9.0}, "2 THz": {"by_the_defects": 30, "by_their_bonds_alone": 19, "in_the_pure_crystal": 30}, "3 THz": {"by_the_defects": 31, "by_their_bonds_alone": 32, "in_the_pure_crystal": 49}, "4 THz": {"by_the_defects": 130, "by_their_bonds_alone": 53, "in_the_pure_crystal": 85}}}, "lowest_resonance": {"frequency_THz": 3.5}, "the_guest's_neighbours": [{"to": "4 As", "distance_Å": 2.52, "stretching_constant_eV_per_Å2": 4.3}, {"to": "6 Ga", "distance_Å": 2.94, "stretching_constant_eV_per_Å2": 1.4}], "principal_stiffnesses_against_moving_that_atom_alone_eV_per_Å2": {"Mn": [6.3, 6.3, 6.3]}}, "HSE06": {"mean_conductivity_at_300_K_without_free_carriers_W_per_m_K": {"pure": 46.9, "1e17 per cm³": 46.9, "1e18 per cm³": 46.6, "1e19 per cm³": 44.3, "1e20 per cm³": 32.6, "1e21 per cm³": 15.8}, "defects_per_cm3_that_lower_it_by": {"a tenth": 2e+19, "half": 3.1e+20}, "with_1e20_defects_per_cm3": {"fall_at_300_K_percent": 31, "added_thermal_resistivity_at_300_K_m_K_per_kW": 9.4, "conductivity_at_300_K_with_part_of_the_scattering_W_per_m_K": {"the change of the bonds alone, as if the guest had no mass": 34.8}, "other_conductivities_W_per_m_K": {"at 200 K": {"pure": 76.5, "with_defects": 46.9}, "at 400 K": {"pure": 33.4, "with_defects": 25.1}, "at 600 K": {"pure": 20.8, "with_defects": 17.1}, "with boundaries that limit free paths to 20 nm, at 300 K": {"pure": 7.42, "with_defects": 5.79}, "with boundaries that limit free paths to 100 nm, at 300 K": {"pure": 17.3, "with_defects": 11.8}, "with boundaries that limit free paths to 1000 nm, at 300 K": {"pure": 33.3, "with_defects": 21.7}}, "below_which_half_of_the_heat_is_carried_by_relaxation_times_at_300_K": {"frequency_THz": {"pure": 1.8}, "free_path_nm": {"pure": 220}}, "mean_scattering_rates_of_phonons_at_300_K_per_ns": {"0.5 THz": {"by_the_defects": 0.011, "by_their_bonds_alone": 0.004, "in_the_pure_crystal": 1.9}, "1 THz": {"by_the_defects": 0.26, "by_their_bonds_alone": 0.088, "in_the_pure_crystal": 4.4}, "1.5 THz": {"by_the_defects": 2.8, "by_their_bonds_alone": 0.98, "in_the_pure_crystal": 7.9}, "2 THz": {"by_the_defects": 29, "by_their_bonds_alone": 20, "in_the_pure_crystal": 27}, "3 THz": {"by_the_defects": 39, "by_their_bonds_alone": 42, "in_the_pure_crystal": 50}, "4 THz": {"by_the_defects": 140, "by_their_bonds_alone": 49, "in_the_pure_crystal": 70}}}, "lowest_resonance": {"frequency_THz": 3.6}, "the_guest's_neighbours": [{"to": "4 As", "distance_Å": 2.53, "stretching_constant_eV_per_Å2": 4.5}, {"to": "6 Ga", "distance_Å": 2.93, "stretching_constant_eV_per_Å2": 1.6}], "principal_stiffnesses_against_moving_that_atom_alone_eV_per_Å2": {"Mn": [6.8, 6.8, 6.8]}}, "PBEsol": {"mean_conductivity_at_300_K_without_free_carriers_W_per_m_K": {"pure": 36.9, "1e17 per cm³": 36.9, "1e18 per cm³": 36.8, "1e19 per cm³": 35.3, "1e20 per cm³": 27.3, "1e21 per cm³": 14.1}, "defects_per_cm3_that_lower_it_by": {"a tenth": 2.6e+19, "half": 4.4e+20}, "with_1e20_defects_per_cm3": {"fall_at_300_K_percent": 26, "added_thermal_resistivity_at_300_K_m_K_per_kW": 9.5, "conductivity_at_300_K_with_part_of_the_scattering_W_per_m_K": {"the change of the bonds alone, as if the guest had no mass": 29.6}, "other_conductivities_W_per_m_K": {"at 200 K": {"pure": 61.0, "with_defects": 40.2}, "at 400 K": {"pure": 26.2, "with_defects": 20.8}, "at 600 K": {"pure": 16.1, "with_defects": 13.8}, "with boundaries that limit free paths to 20 nm, at 300 K": {"pure": 6.14, "with_defects": 5.01}, "with boundaries that limit free paths to 100 nm, at 300 K": {"pure": 13.6, "with_defects": 9.99}, "with boundaries that limit free paths to 1000 nm, at 300 K": {"pure": 25.8, "with_defects": 18.2}}, "below_which_half_of_the_heat_is_carried_by_relaxation_times_at_300_K": {"frequency_THz": {"pure": 1.6}, "free_path_nm": {"pure": 250}}, "mean_scattering_rates_of_phonons_at_300_K_per_ns": {"0.5 THz": {"by_the_defects": 0.014, "by_their_bonds_alone": 0.004, "in_the_pure_crystal": 1.9}, "1 THz": {"by_the_defects": 0.37, "by_their_bonds_alone": 0.09, "in_the_pure_crystal": 5.0}, "1.5 THz": {"by_the_defects": 6.1, "by_their_bonds_alone": 2.5, "in_the_pure_crystal": 11}, "2 THz": {"by_the_defects": 33, "by_their_bonds_alone": 28, "in_the_pure_crystal": 44}, "3 THz": {"by_the_defects": 39, "by_their_bonds_alone": 41, "in_the_pure_crystal": 70}, "4 THz": {"by_the_defects": 120, "by_their_bonds_alone": 66, "in_the_pure_crystal": 130}}}, "lowest_resonance": {"frequency_THz": 3.2}, "the_guest's_neighbours": [{"to": "4 As", "distance_Å": 2.51, "stretching_constant_eV_per_Å2": 3.9}, {"to": "6 Ga", "distance_Å": 2.92, "stretching_constant_eV_per_Å2": 1.2}], "principal_stiffnesses_against_moving_that_atom_alone_eV_per_Å2": {"Mn": [5.5, 5.5, 5.5]}}}, "agreement": "At 300 K, 1e20 of these defects per cm³ lower the mean conductivity by 28% in r²SCAN, 31% in HSE06 and 26% in PBEsol. So the methods agree closely on the added resistivity, whose largest value is 1.04 times the smallest. The lowest resonance is at 3.5 THz in r²SCAN, 3.6 THz in HSE06 and 3.2 THz in PBEsol.", "structure": {"host": {"cell_in_Å": {"r²SCAN": {"a": 5.672}, "HSE06": {"a": 5.667}, "PBEsol": {"a": 5.683}}, "sites_in_r²SCAN": [["Ga", "4a", 0.0, 0.0, 0.0], ["As", "4c", 0.25, 0.25, 0.25]], "starting_structure": "a measured one from the Crystallography Open Database"}, "the_guest's_place_in_r²SCAN_as_fractions_of_the_cell": [0.5, 0.0, 0.0], "nearby_atoms_in_r²SCAN_in_Å_from_the_guest_with_x_along_a_and_y_in_the_plane_of_a_and_b": [["Mn", 0.0, 0.0, 0.0], ["As", -1.45, 1.45, 1.45], ["As", 1.46, -1.46, 1.45], ["As", -1.45, -1.46, -1.46], ["As", 1.46, 1.46, -1.46], ["Ga", -2.94, 0.0, 0.0], ["Ga", 0.0, 2.94, 0.0], ["Ga", 0.0, 0.0, 2.94], ["Ga", 0.0, -2.94, 0.0], ["Ga", 2.94, 0.0, 0.0], ["Ga", 0.0, 0.0, -2.94]]}, "notes": {"on all the methods": ["These values are for this defect alone, spread at random, with no clusters or precipitates. The higher concentrations may be far more than the crystal can dissolve.", "A charged defect comes with free carriers or with other defects that balance its charge, and their own scattering is left out, as is any heat that carriers conduct. For a shallow dopant, the free carriers can scatter more than the dopant does.", "The charge's pull on the ions is included only within the supercell. In 16 tests in r²SCAN, carrying it on to 11 Å by Coulomb's law typically raised the added resistivity by about 10% (from −4 to +21%), so it's probably a little low here, unless other charges screen that pull. The rates at the lowest frequencies typically rose by half, and at most nearly threefold, while some others fell. In 56 more tests it moved the lowest resonance by over 10% in about a tenth, and at most by a factor of two.", "Scattering by the defect's spin, or by its hopping between equivalent distortions, is left out.", "Spin–orbit coupling is left out.", "In r²SCAN, the added resistivity at 1e20 per cm³ changes by 0.94% without the finest mesh of wavevectors, by relaxation times.", "The pure crystal's own force constants and scattering rates were calculated once beforehand, in 113 core-hours, which the runs below leave out.", "VASP prints its BRMIX warning once in a charged cell's first, rough run, since that starts from neutral atoms' density. That one is harmless."]}, "run_times": ["r²SCAN relaxation in VASP, 2 runs (65 to 217 atoms): 1,454 to 4,001 s each on 32 vCPUs (AMD EPYC, Intel Xeon).", "r²SCAN relaxation in VASP (65 atoms): 460 s on 16 vCPUs (AMD EPYC).", "r²SCAN force constants in VASP (65 atoms): 1,410 s on 16 vCPUs (AMD EPYC).", "the change in the force constants, and the supercell's stability, 4 runs: 1 to 3 s each on 4 vCPUs (AMD EPYC, Intel Xeon).", "r²SCAN force constants in VASP, 3 runs (217 atoms): 2,079 to 3,413 s each on 32 vCPUs (AMD EPYC, Intel Xeon).", "the T-matrix, and the Boltzmann equation in phono3py, 3 runs: 282 to 301 s each on 16 vCPUs (Intel Xeon).", "the scattering's phase shifts, for any resonances, 3 runs: 83 to 127 s each on 16 vCPUs (AMD EPYC).", "HSE06 relaxation in VASP (65 atoms): 1,187 s on 16 vCPUs (AMD EPYC).", "HSE06 single point, with the orbitals' phases, in VASP (65 atoms): 414 s on 16 vCPUs (Intel Xeon).", "HSE06 force constants in VASP, 3 runs (65 atoms): 1,652 to 1,709 s each on 16 vCPUs (AMD EPYC, Intel Xeon).", "PBEsol relaxation in VASP (65 atoms): 545 s on 16 vCPUs (AMD EPYC).", "PBEsol force constants in VASP (65 atoms): 648 s on 16 vCPUs (Intel Xeon)."]}